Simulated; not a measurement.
{"material": "amorphous SiO₂/largely crystalline HfO₂ with an oxide layer of 50% In and 50% Nb", "family": "dipole layers between amorphous silica and largely crystalline hafnia", "design": {"dopant": "Nb", "codopant": "In", "share": 50}, "added_cations_1e14_per_cm2": {"In": 3.63, "Nb": 3.63}, "method": "Learned potentials made this structure. NEP89 quenched the two films, and PET-MAD relaxed them, and then, with every mass set to 25 u, melted the middle of the stack at 5000 K, held it at 3200 K for 4.5 ps, cooled it to 1400 K in 9 ps and then to 100 K, and relaxed it. r²SCAN at 500 eV (PAW, Γ point, dipole correction) then relaxed it for up to 12 steps, towards 0.12 eV/Å. Atoms tagged 0 stayed where the potentials put them, and those tagged 2 moved as one body. The undoped stacks' and crystalline oxides' values were calculated beforehand in the DFT code, with the same PAW files. A threshold shift is the vacuum step of a blank, which is the same stack with a layer of HfO₂, less this stack's.", "check_against_measurements": "This method missed its check: for six elements, differences between mean shifts were 0.32 V off, where 0.25 was allowed and predicting no change gives 0.44. That supports a large change's direction, and not its size. The other quantities are unchecked. No measured shift was compared for In. No measured shift was compared for Nb.", "limits": "There is no silicon channel, gate metal or fixed charge, and the layer was put at the interface by hand. The potentials have no explicit long-range electrostatics. PET-MAD's energies favour large dipoles more than r²SCAN's do, so it probably exaggerates differences between layers. The slab's free faces can set its gap. The melt's height is fixed by an assumed volume for each oxide, which the added thickness mostly repeats.", "note": "This is one small glass. Its step scatters from glass to glass by 0.6 to 1.2 V, depending on the layer, so only the mean of many is a prediction. A state's shares are as the DFT code divides it among the atoms, and another division would give other shares.", "zero_of_the_shifts": "The blank only adds HfO₂ to HfO₂, which should shift nothing, yet its vacuum step lies 0.26 ± 0.05 V from that of the stack with no layer, for an unknown cause. So the zero of these shifts is unsure by about that much, and those from the blank were mostly more negative than the measured ones. This layer's mean shift is negative from the blank and positive from the stack with no layer, so the calculation doesn't show which way it moves a threshold.", "threshold_shift_of_all_cells_V": {"mean": -0.036, "standard_error": 0.068, "cells": 126, "mean_from_the_stack_with_no_layer": 0.229}, "r2SCAN": {"vacuum_step_hafnia_less_silica_eV": -2.223, "slab_gap_eV": 3.566, "highest_filled_state_shares": {"Si": 0.02, "O": 0.95, "Hf": 0.02, "Nb": 0.01, "In": 0.01}, "lowest_empty_state_shares": {"Si": 0.0, "O": 0.34, "Hf": 0.07, "Nb": 0.56, "In": 0.03}, "threshold_shift_V": 0.975, "largest_force_left_eV_per_angstrom": 1.108, "dopants": {"In": {"effective_coordination_number": 5.19, "oxygen_bond_angstrom": 2.152, "share_of_its_oxygens_on_Si": 0.19, "share_of_its_oxygens_on_Hf": 0.71}, "Nb": {"effective_coordination_number": 4.72, "oxygen_bond_angstrom": 1.924, "share_of_its_oxygens_on_Si": 0.25, "share_of_its_oxygens_on_Hf": 0.7}}, "Si_O_Si_bridges": 42, "oxygens_on_one_Si": 12, "O_O_bonds": 0}, "structure_from_the_learned_potentials": {"cell_angstrom": [10.5, 10.5, 29.0], "elements": "Si O O O O O O Si O Si O O Si O Si Si O O O O O O O Si O Si Si Si O Si O O Si O Si O O O Si Si O O O O O O Si Si O O O O O O Si Si O O O O O Si Si O O O O Si O Si O Si Hf O O Hf O O Hf Hf Hf O O Hf O O Hf O O O O O O Hf Hf O O Hf O O O O O O O O Hf O O Hf O O Hf Hf O O Hf O O O O O O Hf O Hf O O O Hf O O O Hf Hf Hf Hf O O O O O Hf Hf O O Nb O O O Nb In Nb O In O O O O O O O In O O In O Nb", "tags": "111010101010111010011001010101100011111010010110000111001101001101000001211112221112221121212212111211121112221221221211222121111212212121212222111111111111111111111111", "positions_angstrom": [[9.274, 1.76, 12.883], [2.314, 0.205, 10.532], [1.266, 5.673, 13.87], [4.388, 4.452, 5.999], [3.887, 0.985, 16.336], [7.135, 4.186, 5.932], [2.647, 2.426, 11.713], [8.097, 5.47, 6.308], [8.034, 2.046, 11.88], [2.338, 1.19, 5.743], [6.518, 1.583, 9.712], [5.652, 2.505, 7.376], [5.82, 7.485, 9.557], [7.155, 6.546, 9.753], [1.328, 5.54, 12.264], [0.326, 8.301, 8.368], [9.678, 8.073, 9.546], [5.387, 7.601, 7.977], [7.51, 8.94, 6.91], [7.827, 8.204, 14.664], [2.883, 5.735, 11.888], [2.685, 3.723, 7.711], [7.8, 0.941, 7.501], [1.129, 2.692, 11.214], [9.202, 10.196, 5.355], [6.975, 2.674, 10.828], [0.176, 9.542, 5.686], [3.886, 6.966, 11.662], [9.549, 5.746, 5.607], [3.462, 1.315, 10.832], [0.44, 6.588, 11.412], [5.148, 8.707, 5.715], [6.307, 1.23, 8.148], [0.181, 9.492, 7.3], [1.895, 9.194, 10.673], [5.709, 3.209, 11.736], [3.045, 8.393, 11.474], [4.598, 6.663, 10.25], [7.351, 5.131, 9.028], [5.132, 10.328, 5.971], [8.938, 0.29, 13.547], [1.743, 5.409, 5.771], [5.978, 4.854, 8.213], [0.721, 4.146, 11.75], [0.517, 6.892, 7.578], [3.616, 1.958, 9.33], [5.767, 3.576, 13.307], [0.481, 6.482, 6.004], [0.49, 7.967, 5.218], [2.345, 2.781, 5.286], [3.814, 0.568, 5.426], [6.096, 8.896, 10.241], [1.696, 8.557, 9.199], [0.093, 1.69, 11.969], [2.765, 4.144, 6.141], [6.256, 7.944, 6.646], [7.667, 3.931, 10.066], [4.914, 7.439, 12.811], [8.501, 5.274, 7.883], [4.674, 0.704, 11.619], [6.557, 0.323, 5.308], [7.849, 10.387, 6.239], [9.128, 7.567, 13.882], [0.487, 9.164, 11.479], [1.267, 0.123, 5.114], [1.083, 2.576, 9.569], [5.297, 0.058, 7.597], [2.272, 2.344, 8.457], [1.971, 1.234, 7.327], [5.749, 4.013, 6.822], [7.004, 6.656, 6.028], [10.037, 7.894, 11.143], [9.854, 2.211, 23.451], [7.009, 0.421, 20.142], [6.86, 3.853, 20.197], [0.507, 5.708, 19.815], [1.106, 0.487, 16.362], [3.456, 3.96, 23.878], [2.013, 7.458, 22.356], [4.604, 5.708, 23.444], [3.019, 4.029, 18.174], [6.985, 7.537, 20.277], [1.617, 5.644, 18.167], [9.852, 5.71, 23.46], [5.854, 5.709, 21.859], [5.896, 0.458, 23.825], [0.399, 2.429, 19.678], [1.756, 3.939, 20.185], [8.704, 7.461, 23.886], [2.742, 4.708, 16.107], [8.707, 0.467, 23.886], [1.375, 9.184, 18.133], [8.705, 3.959, 23.881], [4.602, 9.206, 23.45], [0.362, 9.062, 19.838], [0.603, 9.204, 21.874], [6.712, 0.412, 16.267], [7.824, 0.374, 18.151], [7.281, 5.802, 18.381], [0.647, 3.962, 23.824], [4.519, 0.348, 20.35], [9.62, 7.541, 17.092], [1.302, 0.531, 19.941], [3.131, 9.207, 22.062], [9.14, 9.568, 19.029], [6.793, 5.435, 15.728], [4.769, 5.303, 15.796], [8.383, 2.211, 22.062], [0.647, 0.46, 23.824], [7.269, 7.46, 22.352], [1.875, 7.56, 16.253], [3.455, 7.458, 23.876], [9.854, 9.21, 23.461], [5.685, 5.84, 19.681], [8.382, 9.212, 22.075], [3.128, 5.709, 22.061], [1.072, 5.741, 15.796], [0.61, 2.209, 21.868], [4.421, 4.214, 19.678], [9.706, 7.24, 19.847], [0.602, 5.713, 21.872], [3.134, 2.207, 22.067], [5.896, 3.965, 23.824], [5.295, 2.23, 19.877], [3.456, 0.456, 23.88], [2.537, 0.519, 17.887], [4.859, 3.629, 16.844], [1.364, 2.608, 17.899], [9.213, 6.03, 14.388], [7.27, 0.461, 22.358], [1.74, 7.476, 20.2], [8.381, 5.712, 22.071], [5.895, 7.455, 23.82], [8.204, 7.633, 18.537], [7.267, 3.962, 22.352], [0.27, 8.999, 16.296], [4.602, 2.208, 23.457], [6.196, 10.164, 13.771], [5.856, 2.215, 21.874], [9.051, 10.322, 16.394], [0.646, 7.461, 23.834], [5.857, 9.204, 21.867], [2.018, 3.958, 22.352], [2.019, 0.457, 22.353], [7.868, 3.1, 16.42], [7.319, 4.072, 13.519], [5.4, 9.304, 19.783], [6.339, 1.938, 18.166], [9.456, 2.674, 14.251], [9.288, 1.849, 18.443], [7.692, 10.064, 14.742], [2.944, 7.579, 18.217], [5.448, 1.87, 16.21], [8.867, 7.8, 12.284], [7.996, 3.753, 18.426], [4.4, 6.062, 17.767], [9.732, 4.172, 19.556], [4.521, 7.569, 19.908], [4.748, 4.658, 13.915], [10.108, 4.327, 16.208], [10.413, 8.368, 14.442], [5.62, 2.319, 14.398], [10.24, 2.142, 16.288], [3.595, 2.075, 18.73], [6.681, 9.08, 18.238], [5.334, 9.357, 12.063], [3.924, 9.505, 18.313], [8.275, 4.475, 15.074]]}, "structure_after_r2SCAN": {"cell_angstrom": [10.5, 10.5, 29.0], "elements": "Si O O O O O O Si O Si O O Si O Si Si O O O O O O O Si O Si Si Si O Si O O Si O Si O O O Si Si O O O O O O Si Si O O O O O O Si Si O O O O O Si Si O O O O Si O Si O Si Hf O O Hf O O Hf Hf Hf O O Hf O O Hf O O O O O O Hf Hf O O Hf O O O O O O O O Hf O O Hf O O Hf Hf O O Hf O O O O O O Hf O Hf O O O Hf O O O Hf Hf Hf Hf O O O O O Hf Hf O O Nb O O O Nb In Nb O In O O O O O O O In O O In O Nb", "tags": "111010101010111010011001010101100011111010010110000111001101001101000001211112221112221121212212111211121112221221221211222121111212212121212222111111111111111111111111", "positions_angstrom": [[9.156, 1.826, 12.762], [2.278, 0.152, 10.567], [1.02, 5.961, 13.584], [4.388, 4.452, 5.999], [3.8, 1.36, 15.84], [7.135, 4.186, 5.932], [2.5, 2.398, 11.72], [8.097, 5.47, 6.308], [7.914, 2.182, 11.822], [2.338, 1.19, 5.743], [6.52, 1.502, 9.702], [5.652, 2.505, 7.376], [5.74, 7.456, 9.589], [7.093, 6.546, 9.774], [0.963, 5.558, 12.032], [0.326, 8.301, 8.368], [9.57, 8.241, 9.421], [5.387, 7.601, 7.977], [7.51, 8.94, 6.91], [7.713, 8.423, 14.571], [2.476, 5.746, 11.465], [2.685, 3.723, 7.711], [7.8, 0.941, 7.501], [0.998, 2.645, 11.162], [9.202, 10.196, 5.355], [6.928, 2.709, 10.678], [0.176, 9.542, 5.686], [3.651, 6.807, 11.68], [9.549, 5.746, 5.607], [3.38, 1.324, 10.858], [-0.068, 6.43, 11.137], [5.148, 8.707, 5.715], [6.307, 1.23, 8.148], [0.181, 9.492, 7.3], [1.878, 9.14, 10.679], [5.57, 3.285, 11.383], [3.073, 8.384, 11.508], [4.569, 6.643, 10.389], [7.353, 5.156, 9.005], [5.132, 10.328, 5.971], [8.67, 0.381, 13.382], [1.743, 5.409, 5.771], [5.978, 4.854, 8.213], [0.482, 4.049, 11.74], [0.517, 6.892, 7.578], [3.575, 1.943, 9.365], [5.603, 3.688, 12.934], [0.481, 6.482, 6.004], [0.49, 7.967, 5.218], [2.345, 2.781, 5.286], [3.814, 0.568, 5.426], [5.93, 8.844, 10.365], [1.697, 8.476, 9.224], [-0.036, 1.579, 11.84], [2.765, 4.144, 6.141], [6.256, 7.944, 6.646], [7.714, 3.914, 9.956], [4.358, 7.072, 13.137], [8.501, 5.274, 7.883], [4.604, 0.754, 11.656], [6.557, 0.323, 5.308], [7.849, 10.387, 6.239], [8.944, 7.869, 13.668], [0.488, 8.97, 11.464], [1.267, 0.123, 5.114], [1.042, 2.557, 9.526], [5.297, 0.058, 7.597], [2.272, 2.344, 8.457], [1.971, 1.234, 7.327], [5.749, 4.013, 6.822], [7.004, 6.656, 6.028], [9.847, 7.915, 10.991], [9.719, 2.662, 22.967], [6.934, 0.824, 19.691], [6.749, 4.346, 19.704], [0.402, 6.147, 19.336], [0.992, 0.901, 15.883], [3.321, 4.411, 23.394], [1.879, 7.91, 21.872], [4.47, 6.159, 22.96], [2.99, 4.553, 17.544], [6.902, 7.968, 19.774], [1.487, 6.064, 17.674], [9.717, 6.161, 22.975], [5.719, 6.16, 21.375], [5.761, 0.909, 23.341], [0.362, 2.879, 19.206], [1.645, 4.382, 19.73], [8.57, 7.913, 23.402], [2.5, 5.248, 15.58], [8.573, 0.918, 23.402], [1.333, 9.657, 17.667], [8.57, 4.41, 23.397], [4.468, 9.657, 22.965], [0.316, 9.5, 19.369], [0.469, 9.655, 21.39], [6.642, 0.911, 15.962], [7.754, 0.827, 17.777], [7.24, 6.281, 17.854], [0.512, 4.413, 23.34], [4.428, 0.822, 19.828], [9.75, 7.765, 16.728], [1.225, 0.978, 19.516], [2.997, 9.658, 21.578], [9.082, 10.011, 18.635], [6.432, 5.995, 15.107], [4.353, 5.936, 14.92], [8.248, 2.663, 21.578], [0.513, 0.912, 23.34], [7.134, 7.912, 21.868], [1.832, 8.007, 15.79], [3.321, 7.91, 23.392], [9.72, 9.661, 22.977], [5.596, 6.302, 19.126], [8.247, 9.664, 21.591], [2.993, 6.16, 21.576], [0.686, 6.3, 15.496], [0.476, 2.66, 21.384], [4.315, 4.697, 19.154], [9.601, 7.679, 19.417], [0.467, 6.164, 21.388], [3.0, 2.659, 21.583], [5.762, 4.416, 23.34], [5.153, 2.753, 19.413], [3.322, 0.908, 23.396], [2.525, 0.97, 17.354], [4.623, 4.132, 16.176], [1.326, 3.055, 17.402], [9.077, 6.322, 14.12], [7.135, 0.913, 21.874], [1.649, 7.901, 19.717], [8.246, 6.163, 21.587], [5.761, 7.906, 23.336], [8.164, 8.099, 18.067], [7.132, 4.413, 21.868], [0.212, 9.434, 15.887], [4.468, 2.66, 22.972], [5.825, 10.033, 13.774], [5.722, 2.666, 21.39], [8.86, 10.402, 16.112], [0.511, 7.912, 23.35], [5.722, 9.656, 21.383], [1.883, 4.409, 21.867], [1.884, 0.909, 21.869], [7.39, 3.628, 16.006], [7.106, 4.28, 13.149], [5.309, 9.761, 19.29], [6.253, 2.434, 17.777], [9.353, 2.824, 14.043], [9.236, 2.314, 17.874], [7.39, 10.28, 14.599], [2.898, 8.011, 17.688], [5.301, 2.4, 15.872], [8.634, 8.067, 12.082], [7.969, 4.243, 17.955], [4.285, 6.462, 17.221], [9.633, 4.573, 19.178], [4.428, 8.014, 19.392], [4.501, 4.69, 13.441], [9.754, 4.744, 16.008], [10.316, 8.543, 14.149], [5.586, 2.467, 14.016], [10.321, 2.683, 15.88], [3.564, 2.56, 18.144], [6.609, 9.521, 17.779], [5.016, 9.318, 12.099], [3.874, 9.946, 17.812], [7.884, 4.911, 14.736]]}, "run_times": ["melt and quench of 2 cells with the learned potential PET-MAD, 64 runs (168 atoms): 4,223 to 6,777 s each on 4 vCPUs (AMD EPYC).", "r²SCAN relaxation, 127 runs (168 atoms): 143 to 1,041 s each on 16 vCPUs (AMD EPYC, Intel Xeon).", "HSE06 single point, 4 runs (168 atoms): 606 to 761 s each on 16 vCPUs (AMD EPYC, Intel Xeon)."]}